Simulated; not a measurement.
{"formula": "NaUO2Br2", "space_group": "Amm2", "property": "band gap", "method": {"name": "HSE06, without phonons or spin–orbit coupling", "program": "dft", "known_error": "We have no test on such magnets, and in our tests on four magnetic dioxides of actinides HSE06 missed the measured gap by 0.3 eV on average."}, "notes": ["Whether the gap is direct is judged in the zone of the magnetic cell, which is twice as large as the crystal's primitive cell and folds its bands.", "Spin–orbit coupling, which is left out, splits a partly filled f shell, and may change this gap markedly.", "The remaining notes are on the crystal's structure and ground state.", "The ground state's moments on uranium are the spins alone, without the orbital moments that spin–orbit coupling brings. The real moments on uranium, and their order, may be quite different, or they may vanish.", "r²SCAN+U can choose the wrong magnetic order, or give one to a crystal that really has none."], "structure": {"cell": {"a": 4.13, "b": 4.141, "c": 17.986}, "sites": [["Na", "2a", 0, 0, 0], ["U", "2b", 0.5, 0, 0.2733], ["O", "2a", 0, 0, 0.2768], ["O", "2b", 0.5, 0, 0.7774], ["Br", "2b", 0.5, 0, 0.1154], ["Br", "2b", 0.5, 0, 0.4368]], "relaxed_in": "r²SCAN+U (U = 1 eV on uranium)", "starting_structure": "a calculated one, made by putting other elements into a structure from the Materials Project or the Crystallography Open Database and relaxing it with the learned potential PET-OMat"}, "values": {"band_gap_eV": 3.68, "gap_type": "direct", "least_direct_gap_eV": 3.68, "band_gap_with_spin_orbit_eV": null, "sizes_of_the_largest_moments_within_atomic_spheres_μB": {"U": 0.89}}, "ground_state": {"method": "r²SCAN+U", "program": "dft", "energy_above_hull_meV_per_atom": 43, "band_gap_eV": 2.22, "band_gap_with_spin_orbit_eV": 1.91, "magnetic_order": "antiferromagnetic"}, "notes_on_the_results": {"notes": ["HSE06 with spin–orbit coupling isn't set up here for magnets. The change that the coupling makes in r²SCAN+U would leave a gap of 3.37 eV, but what it does to this partly filled shell there needn't hold in HSE06."]}, "run_times": {"this_property": ["HSE06 single point with band energies, 2 runs (12 atoms, 30 k-points, bands at 6 k-points, spin-polarised): 5.8 to 11 min each on 16 vCPUs (Intel Xeon).", "PBEsol+U single point, 2 runs (12 atoms, 12 k-points, spin-polarised): 23 to 28 s each on 4 vCPUs (Intel Xeon).", "PBEsol+U search for the lowest filling of the orbitals (12 atoms, 12 k-points, spin-polarised, light settings): 49 s on 4 vCPUs (Intel Xeon).", "Together these used 4.5 vCPU-hours."]}}